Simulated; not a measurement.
{"formula": "Ba3(VO)2(PO4)4", "space_group": "P-1", "property": "point defect", "of": {"defect": "C on O's site", "site": ["O", "2i", 0.0543, 0.4826, 0.1317]}, "method": {"name": "r²SCAN supercell at one k-point, searched from several starting structures in PBEsol, relaxed in VASP, given its energies by single points in our DFT code, corrected for its size, and set against HSE06's band edges", "program": "VASP 6.6.1 for the supercells' structures, with our DFT code for their energies, our DFT code for the band edges and the permittivity, and pydefect 0.10.1 for the correction", "known_error": "Twenty-four acceptors' levels were 0.26 eV from measured ones on average, and mostly too deep; formation energies were 0.5 eV off for Schottky and Frenkel pairs, nearly all in halides, and a like calculation of neutral oxygen vacancies was 0.8 eV off. All those tests but the oxygen vacancies' had VASP's energies for the supercells, and not our DFT code's. The cells weren't relaxed again in our DFT code, which would usually change the energies only slightly. A capture's relaxation and emission peak are more sensitive to that."}, "notes": ["The remaining notes are on the crystal's structure and ground state.", "The gap in r²SCAN is typically 20 to 30% too narrow, by our tests."], "caution": "Some of these results are doubtful; see the notes after them.", "structure": {"cell": {"a": 4.747, "b": 8.826, "c": 9.494, "alpha": 89.07, "beta": 77.82, "gamma": 79.05}, "sites": [["Ba", "1a", 0, 0, 0], ["Ba", "2i", 0.421, 0.7863, 0.412], ["V", "2i", 0.2522, 0.5998, 0.7682], ["P", "2i", 0.1906, 0.6288, 0.1348], ["P", "2i", 0.2879, 0.1492, 0.2873], ["O", "2i", -0.0031, 0.7548, 0.2378], ["O", "2i", 0.0055, 0.2041, 0.2263], ["O", "2i", 0.0543, 0.4826, 0.1317], ["O", "2i", 0.2042, 0.1006, 0.4431], ["O", "2i", 0.2399, 0.5433, 0.6098], ["O", "2i", 0.2689, 0.6865, 0.9831], ["O", "2i", 0.4417, 0.2886, 0.2932], ["O", "2i", 0.4748, 0.575, 0.1959], ["O", "2i", 0.4717, 0.0162, 0.1895]], "relaxed_in": "r²SCAN", "starting_structure": "a guess, made by putting other elements into another crystal's structure, and relaxing or resizing it with learned potentials"}, "values": {"host_band_gap_eV": 3.22, "stable_charges": [3, 2, 1, 0], "further_charges_may_be_stable": true, "transition_levels": [{"charges": "+3/+2", "above_valence_band_eV": 1.05, "below_conduction_band_eV": 2.16}, {"charges": "+2/+1", "above_valence_band_eV": 1.98, "below_conduction_band_eV": 1.24, "kind": "electron localised at the defect"}, {"charges": "+1/0", "above_valence_band_eV": null, "below_conduction_band_eV": null}], "formation_energy_with_fermi_level_at_valence_band_top_eV": {"+4": null, "+3": 0.46, "+2": 1.52, "+1": 3.5, "0": null}, "formation_energy_with_fermi_level_in_mid_gap_eV": 4.74, "growth_for_these_energies": {"chemical_potentials_from_elements_at_0_K_eV": {"C": -2.11, "O": -0.99}, "in_equilibrium_with": ["solid Ba₂P₂O₇ from the Materials Project", "solid BaVO₂(PO₄) from the Materials Project", "solid CO₂ from the Materials Project", "solid BaV(PO₄)₂ from OQMD"]}, "unpaired_electrons": {"+3": 1, "+2": 0, "+1": 1}}, "ground_state": {"method": "r²SCAN", "program": "our DFT code", "energy_above_hull_meV_per_atom": 0, "magnetic_order": "none"}, "notes_on_the_results": {"notes": ["Charges from +4 to −2 were calculated, in a supercell of 81 atoms whose images lie 10.8 Å apart. There, at one mean-value k-point, away from Γ, VASP relaxed 25 defect structures with PBEsol, and then, with r²SCAN, the best at each charge that the defect held. A relaxation stops, often at its first step in the second functional, once it is predicted to gain under 4 meV more in the first or 8 meV in the second, and that gain is counted. One that runs out of steps may have up to 50 meV left. The size correction (after Kumagai and Oba) uses a static permittivity of 8.5 to 15.4 by axis. Of three sites it is on the one that is lowest at a charge of −2, by 1.03 and 1.63 eV in PBEsol. Its other charges were started only there, and on another site its levels may differ. Of the nine sites that O has, only three were calculated.", "Aligned by the mean electrostatic potential, HSE06's valence-band top lies 0.78 eV below r²SCAN's, and its conduction-band bottom 0.48 eV above r²SCAN's, whose gap is 1.95 eV with the supercell's settings. Unless it is said below, a deep level stays put while those edges move, so its depth changes by that edge's shift.", "The formation energies and levels are from single points in our DFT code with r²SCAN, at the same k-point, on the structures that VASP relaxed: the perfect cell's and the defect's at charges of +4, +3, +2, +1, 0, −1 and −2, and also as the trapped electron distorts it. The elements' energies are our DFT code's too, as the chemical potentials are. The structures, the spins, the orbitals that decide which states count, the band masses and the relaxation that follows a capture are VASP's. So are r²SCAN's own gap and band edges above, and the energy by which the perfect crystal traps a carrier, which therefore compares only roughly with the energies here.", "At the level (+2/+1) the electron is localised on a single V (one with 5 O neighbours). Its energy is taken from the orbital that it fills, in the distorted cell with that orbital empty, since r²SCAN would spread it out, and moves with the conduction-band bottom from r²SCAN to HSE06. The level (+1/0) isn't given: a further electron may well be held like the one before it, but this method can't show how deeply. It isn't known whether the defect can turn negative.", "At a charge of +2, it has 1 O at 1.21 Å and 1 V at 2.02 Å, where O had 1 P at 1.55 Å and 1 V at 1.83 Å (of which 1 P is now 1.87 Å away), and lies 1.0 Å off the site, and 2 O atoms have moved 0.6 to 0.7 Å off their sites. At a charge of +3, with one unpaired electron and 76% of the atoms' spin on one V, it has 1 O at 1.16 Å, where O had 1 P at 1.55 Å and 1 V at 1.83 Å (of which 1 V is now 2.37 Å away and 1 P is now 1.97 Å away), and lies 1.3 Å off the site, and 2 O atoms have moved 0.7 to 0.8 Å off their sites. At a charge of +1 the defect has the localised electron. 80% of its orbital is on one V. The V's 5 bonds to O, of 1.81 to 2.47 Å, change by between −0.11 and +0.09 Å.", "At a charge of +4 it or the atoms near it can rearrange, but the best such structure that was found didn't come out stable: it has 2 O at 1.24 Å, where O had 1 P at 1.55 Å and 1 V at 1.83 Å (of which 1 V is now 2.87 Å away and 1 P is now 1.84 Å away), and lies 1.6 Å off the site, and 2 O atoms have moved 0.9 to 1.2 Å off their sites.", "By these energies the crystal can't form from O₂ at 1000 K and 1 bar (−1.10 eV for O), so the growth that needs the least of that gas is taken, whether or not it is the best.", "These further numbers aren't settled. By r²SCAN's own states, at +4, +3, +2, +1, 0, −1 and −2, without the trapped one, the metastable (+1/0) lies 0.44 eV below the conduction-band bottom, and (+2/0) lies 0.36 eV below the conduction-band bottom.", "By this method an electron also traps itself in the perfect crystal, by 0.70 eV, so no more than the rest of its depth binds it to the defect.", "These numbers aren't settled, and are only for information. With the Fermi level at the valence-band top, the formation energy came out at 6.52 eV or less at a charge of 0. A bound isn't a run's energy, but that of the next charge with a weakly bound carrier added.", "With the Fermi level at the valence-band top, the formation energy is 11.29 eV at a charge of −1 and 14.82 eV at −2. By these runs those charges are never stable, and in a larger cell the defect may not keep them.", "The size correction reaches 2.4 eV, so the energy at a charge of +4 is less sure. By this method, the last hole at a charge of +3 is bound hardly more deeply, if at all, than one that traps itself in the perfect crystal, which gains 0.83 eV with its self-interaction avoided. So it may belong or pass to the host, and that charge may not be stable. Only the nearest neighbours are listed, so longer bonds may be left out. In such a compound of V, HSE06's gap may be too wide as well as too narrow, and the levels' depths err with it. The edges' error also passes into the formation energies of charged states, and of those with a shallow or localised carrier.", "With two or more holes, this defect may have a lower structure than the search found, since the atoms around it can then bond or move in more ways than were tried. So the values that this is likeliest to change aren't given, and the others are for the structures that were found."]}, "run_times": {"this_property": ["Our DFT code, r²SCAN single point (27 atoms, 36 k-points): 8 s on 16 vCPUs (Intel Xeon).", "Our DFT code, HSE06 single point with band energies (27 atoms, 36 k-points, bands at 3 k-points): 7.8 min on 32 vCPUs (Intel Xeon).", "Our DFT code, r²SCAN single point with band energies (27 atoms, 63 k-points, bands at 4 k-points): 11 s on 16 vCPUs (Intel Xeon).", "Our DFT code, r²SCAN DFPT Γ-point phonons, permittivity and Born charges with their ground state (27 atoms, 48 k-points, further k-points of its own for the field's response): 2.3 min on 16 vCPUs (Intel Xeon).", "pydefect, finite-size charge corrections, 32 runs: 2 to 4 s each on 4 vCPUs, summing to 81 s.", "Our DFT code, r²SCAN single point, 9 runs (81 atoms, 1 k-point): from 17 s (charged cell) to 2.6 min (spin-polarised, charged cell) on 4 vCPUs (Intel Xeon), summing to 9.1 min.", "Our DFT code, r²SCAN single point with band energies (27 atoms, 63 k-points, bands at 13 k-points): 43 s on 4 vCPUs (Intel Xeon).", "Its runs, timed or not, include those on the perfect crystal, and any on an element, but not those behind its hull of competing phases."]}}